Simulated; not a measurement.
{"formula": "AgInSnSe4", "space_group": "I-4", "property": "effective masses", "method": {"name": "r²SCAN+rVV10 without spin–orbit coupling or phonons, as the bare bands' conductivity masses, averaged over each edge's carriers at 300 K", "program": "The DFT code and BoltzTraP2 26.3.1", "known_error": "In our tests against HSE06 with spin–orbit coupling, r²SCAN's mean masses were 8% off for the electrons of 12 semiconductors and 13% off for the holes of nine, which were mostly too light."}, "notes": ["A carrier's mass is the harmonic mean over directions.", "The distance to the next band is the least at one k-point, among the states within 0.1 eV of the edge.", "Spin–orbit coupling on its heavy atoms can change the masses markedly.", "Spin–orbit coupling splits a degenerate valence top, and can make the holes' density-of-states mass lighter.", "The remaining notes are on the crystal's structure and ground state.", "r²SCAN+rVV10 puts Cu's and Ag's filled d levels too high, so such a compound's gap is typically 0.6 to 1.1 eV too narrow, and can close."], "structure": {"cell": {"a": 5.866, "c": 11.311}, "sites": [["Ag", "2a", 0, 0, 0], ["In", "2c", 0, 0.5, 0.25], ["Sn", "2b", 0, 0, 0.5], ["Se", "8g", 0.218, 0.2672, 0.6374]], "relaxed_in": "r²SCAN+rVV10", "starting_structure": "a calculated one from the Materials Project"}, "values": {"electron_mass_mₑ": 0.15, "electron_masses_by_direction_mₑ": {"in the ab plane": 0.14, "along c": 0.18}, "electron_density_of_states_mass_mₑ": 0.14, "effective_density_of_conduction_states_at_300_K_per_cm3": 1.3e+18, "conduction_bottom_at": "Γ", "distance_to_the_next_conduction_band_eV": 1.57, "hole_mass_mₑ": 0.8, "hole_masses_by_direction_mₑ": {"in the ab plane": 0.76, "along c": 0.89}, "hole_density_of_states_mass_mₑ": 2.0, "effective_density_of_valence_states_at_300_K_per_cm3": 6.9e+19, "valence_top_at": "Γ", "distance_to_the_next_valence_band_eV": 0.0}, "ground_state": {"method": "r²SCAN+rVV10", "program": "dft", "energy_above_hull_meV_per_atom": 6, "magnetic_order": "none"}, "notes_on_the_results": {"notes": ["Two bands meet at the valence top, to within 5 meV."]}, "run_times": {"this_property": ["r²SCAN+rVV10 single point with band energies (7 atoms, 4×4×4 k-mesh, bands at 39 k-points): 13 s on 4 vCPUs (AMD EPYC).", "r²SCAN+rVV10 single point with band energies, 5 runs (7 atoms, 4×4×4 k-mesh): from 11 s (bands at 266 k-points) to 15 s (bands at 320 k-points) on 16 vCPUs (AMD EPYC), summing to 63 s.", "BoltzTraP2, band interpolation and Boltzmann transport (7 atoms, 4 bands, 801 irreducible k-points): 26 s on 4 vCPUs (AMD EPYC).", "Together these used 19 vCPU-minutes."]}}